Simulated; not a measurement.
{"formula": "HfZrAs2Te2", "space_group": "Imm2", "property": "optical response and colour of a metal", "method": {"name": "r²SCAN", "program": "dft", "known_error": "In our tests on 21 metals, its reflectance near 633 nm missed the measured one by 4 percentage points in the median, but by 19 to 28 in copper, TiN and AuAl₂, and in an earlier test by 38 in VN."}, "notes": ["The spectrum is that of independent particles, without local fields or spin–orbit coupling. The free electrons' damping isn't calculated, but taken as 0.1 eV. The transitions between bands are smeared by 0.1 eV, and their lifetimes, which would smooth peaks and dips, are left out.", "A reflectance is a flat surface's at normal incidence, and the colour is that of its mirror reflection in daylight. They and ε are means over polarisations. The film is free-standing and has that mean ε, and the sunlight is AM1.5G. The sphere is far smaller than the wavelength, and a value for a range is a mean over photon energy. The dip is the lowest clear local minimum from 390 to 750 nm, and its place is only rough."], "caution": "Some of these results are doubtful; see the notes after them.", "structure": {"cell": {"a": 3.763, "b": 5.68, "c": 13.36}, "sites": [["Hf", "2a", 0, 0, 0], ["Zr", "2a", 0, 0, 0.2492], ["As", "4d", 0, 0.2817, 0.6236], ["Te", "2b", 0, 0.5, 0.3306], ["Te", "2b", 0, 0.5, 0.9212]], "relaxed_in": "r²SCAN", "starting_structure": "a calculated one from the Open Quantum Materials Database"}, "values": {"unscreened_plasma_energy_of_free_electrons_eV": null, "polarisation_of_plasmon_and_onset": "none, as they are those of the mean ε", "lowest_plasmon_eV": null, "interband_onset_eV": null, "reflectance_percent": {"450 nm": 40, "550 nm": 38, "633 nm": 41, "650 nm": 41}, "permittivity_at_633_nm": {"ε1": 8.7, "ε2": 12}, "dip_in_reflectance": {"wavelength_nm": 540, "reflectance_percent": 38}, "interband_ε2": {"0.5 eV": 24, "0.75 eV": 21, "1 eV": 17, "1.25 eV": 21, "1.5 eV": 17, "2 eV": 12, "3 eV": 14, "5 eV": 12}, "colour_CIELAB": {"L*": 69, "a*": 2, "b*": -1, "C*": 3}, "sunlight_absorbed_by_an_opaque_piece_percent": 56, "daylight_through_a_10_nm_film_percent": 36, "width_of_hyperbolic_range_eV": 0.0, "absorption_of_a_small_sphere_in_water_um2_per_um3": {"400 to 700 nm": 10, "700 to 1350 nm": 5.2}, "mean_interband_ε2_from_800_to_2500_nm": 20}, "ground_state": {"method": "r²SCAN", "program": "dft", "energy_above_hull_meV_per_atom": 18, "magnetic_order": "none"}, "notes_on_the_results": {"notes": ["In this method it is a semimetal, whose few free carriers depend on how the Fermi level is smeared. Their plasma energy comes out about 1.2 eV (1.5 along a, 1.1 along b and 1.0 along c), which is too rough to count as a value, and the plasmon gets none either.", "Up to 8 eV, the mean ε₂ of the transitions between bands has a local peak of 20 at 3.4 eV. It is already over 1 at 0.3 eV, the lowest energy that is looked at, so no onset is given.", "At 633 nm, depending on the polarisation, it reflects 42% along a, 43% along b and 38% along c, a contrast of 6 points by the unrounded values.", "The absorption of a small sphere of it in water has no strong, clear peak between 0.5 and 5 eV, but rises to 42 μm² per μm³ by 5 eV. The sphere's plasmon needs ε₁ near −3.5 and a small ε₂.", "From 4.81 eV to 5.35 eV, ε₁ is negative for one polarisation and positive for another, and that is the widest of several such stretches. But to count as hyperbolic it has to be larger in size than ε₂ in both, and no such range is 0.05 eV wide. Within that stretch it comes nearest at 5.04 eV, where ε is 1.3 + 10i along a, −2.0 + 12i along b and 0.24 + 12i along c.", "The remaining notes are on the crystal's structure and ground state.", "Spin–orbit coupling takes the ground state's density of states at the Fermi level from 0.12 to 0.08 per eV per atom."]}, "run_times": {"this_property": ["r²SCAN single point with independent-particle optics (6 atoms, 480 k-points, 240-point k-mesh for the optics, 102 bands, k·p interpolation between the k-points): 73 s on 4 vCPUs (AMD EPYC)."]}}